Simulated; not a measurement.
{"formula": "Sr2SiSe2S2", "space_group": "P2_1/m", "property": "band gap", "method": {"name": "HSE06, without phonons or spin–orbit coupling, but for the values that name the coupling", "program": "dft", "known_error": "In our tests on 150 semiconductors to which it gave 1 to 4 eV, HSE06 missed the measured gap by 0.3 eV on average, and was up to about 1 eV too narrow in ionic ones."}, "notes": ["Coordinates of k are in the reciprocal axes of the conventional cell."], "structure": {"cell": {"a": 6.635, "b": 6.933, "c": 8.359, "beta": 108.62}, "sites": [["Sr", "2e", 0.2057, 0.25, 0.4212], ["Sr", "2e", 0.2829, 0.25, 0.9507], ["Si", "2e", 0.724, 0.25, 0.7961], ["Se", "4f", 0.5022, 0.0039, 0.2685], ["S", "2e", 0.8919, 0.25, 0.0586], ["S", "2e", 0.9197, 0.25, 0.6383]], "relaxed_in": "r²SCAN+rVV10", "starting_structure": "a calculated one, made by putting other elements into a structure from the Materials Project or the Crystallography Open Database and relaxing it with the learned potential PET-OMat"}, "values": {"band_gap_eV": 3.47, "gap_type": "indirect", "valence_top_at": "zone-boundary point k = (0, 0, 0.5)", "conduction_bottom_at": "zone-boundary point k = (0.5, 0, 0)", "least_direct_gap_eV": 3.57, "least_direct_gap_at": "zone-boundary point k = (0.5, 0, 0)", "band_gap_with_spin_orbit_eV": 3.46}, "ground_state": {"method": "r²SCAN+rVV10", "program": "dft", "energy_above_hull_meV_per_atom": 43, "band_gap_eV": 2.99, "magnetic_order": "none"}, "notes_on_the_results": {"notes": ["The gap with spin–orbit coupling is HSE06's, less the 0.01 eV that the coupling takes from the gap in r²SCAN on this structure.", "The remaining notes are on the crystal's structure and ground state.", "The crystal lies 43 meV per atom above another structure of this formula, one built by analogy with a form of Ba₂SiSe₂S₂, in space group P2_1/m too but with its atoms arranged differently."]}, "run_times": {"this_property": ["HSE06 single point with band energies (14 atoms, 24 k-points, bands at 3 k-points): 18 s on 16 vCPUs (AMD EPYC).", "r²SCAN single point (14 atoms, 24 k-points): 6 s on 4 vCPUs (AMD EPYC).", "r²SCAN single point (14 atoms, 120 k-points): 8 s on 16 vCPUs (AMD EPYC).", "r²SCAN single point with band energies, 2 runs (14 atoms, 24 k-points): 10 s (bands at 47 k-points) and 14 s (bands at 86 k-points) on 16 vCPUs (AMD EPYC).", "r²SCAN single point with band energies, 2 runs (14 atoms, 24 k-points): 13 s (bands at 20 k-points) and 13 s (bands at 10 k-points) on 4 vCPUs (AMD EPYC).", "r²SCAN+SOC single point with band energies (14 atoms, 24 k-points, with a search for the band edges over many further k-points): 20 s on 16 vCPUs (AMD EPYC).", "Together these used 21 vCPU-minutes.", "Of these, the runs added for a study of the band edges with spin–orbit coupling (methods run: r²SCAN, r²SCAN+SOC) used 16 vCPU-minutes.", "A calculation may also rest on runs that weren't added for it."]}}